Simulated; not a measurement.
{"formula": "CsCd4Sb3", "space_group": "P4/mmm", "property": "orbital make-up of the electronic states", "method": {"name": "r²SCAN+rVV10, with Löwdin's projections of the states", "program": "our DFT code", "known_error": "In our tests on 61 crystals, our DFT code and VASP agreed within 0.05 eV on a centre and 1 point on a share nine times in ten, but another choice of orbitals often changes a share by 10 to 60% of itself, and typically moves a centre by 0.1 eV, or by 0.3 for an early metal's d and 0.7 for a metal's p."}, "notes": ["Our DFT code projects the states on free atoms' orbitals, made orthogonal by Löwdin's method, and our own script averages over energy, so counts and shares are approximate.", "A shell's centre is the mean energy of the middle 80% of its filled states, over all its element's atoms, and its marks are the means around their 10% and 90% points. Its count includes its share of the bonds, so a formally empty shell has one too.", "In our tests against measurement (in arXiv:1505.05245 and arXiv:2007.11150), r²SCAN put the d states of Zn and Cd 1.6 to 3.2 eV too high.", "Energies are from the Fermi level, and states are counted down to −17 eV. A shell may have gaps between its marks, so its centre is a mean and needn't be a level. Weight in a distant band can pull a mark far out, and the centre too.", "Densities of states are of both spins, and are converged to about 5%, except beside narrow peaks and in dips. Those at the Fermi level are averaged over about 0.1 eV, so beside a steep edge they take in its tail.", "The empty d shell of Cs isn't projected on, though those of Ca, Sr and Ba are. So the other atoms' figures take in part of that weight, and can read up to about a fifth higher than they would beside one of those three.", "The rest of the states lies in shells that aren't named, such as most elements' outer s, or in no orbital, as between the atoms. Most metals' empty p shells aren't projected on, so their neighbours' counts and shares take in part of that weight.", "These states are calculated without spin–orbit coupling, which would split Cs 5p and Sb 5p."], "caution": "The crystal's structure or ground state is in some doubt; see the notes after the results.", "structure": {"cell": {"a": 4.71, "c": 11.435}, "sites": [["Cs", "1a", 0, 0, 0], ["Cd", "4i", 0, 0.5, 0.3363], ["Sb", "1b", 0, 0, 0.5], ["Sb", "2h", 0.5, 0.5, 0.1929]], "relaxed_in": "r²SCAN+rVV10", "starting_structure": "a calculated one, made by putting other elements into a structure from the Materials Project or the Crystallography Open Database and relaxing it with the learned potential PET-OMat"}, "values": {"filled_shells": {"Cs 5p": {"electrons_per_atom": 6.0, "centre_eV": -9.5, "lower_mark_eV": -9.7, "upper_mark_eV": -9.1}, "Cd 4d": {"electrons_per_atom": 10.0, "centre_eV": -9.23, "lower_mark_eV": -9.7, "upper_mark_eV": -8.8}, "Sb 5s": {"electrons_per_atom": 1.8, "centre_eV": -9.22, "lower_mark_eV": -10.7, "upper_mark_eV": -5.1}, "Sb 5p": {"electrons_per_atom": 4.5, "centre_eV": -2.34, "lower_mark_eV": -5.3, "upper_mark_eV": -0.7}}, "states_at_the_fermi_level_per_eV_per_atom": 0.07, "mean_states_per_eV_per_atom_in_ranges_from_the_fermi_level": {"−1.5 to 0 eV": 0.43, "−0.3 to 0 eV": 0.18, "0 to 0.3 eV": 0.024, "0 to 1.5 eV": 0.23}, "shares_at_the_fermi_level_percent": {"Sb 5p": 88, "Cd 4d": 3, "the rest": 9}, "states_at_the_fermi_level_per_eV_per_atom_of_its_element": {"Cd 4d": 0.005, "Sb 5s": 0.0, "Sb 5p": 0.16}}, "ground_state": {"method": "r²SCAN+rVV10", "program": "our DFT code", "energy_above_hull_meV_per_atom": 1, "magnetic_order": "none"}, "notes_on_the_results": {"notes": ["Within 1.5 eV of the Fermi level the density of states, per eV and atom and averaged over about 0.1 eV, is highest (0.71) at −1.30 eV. Within 1.5 eV of the Fermi level it is lowest (0.024) at +0.20 eV.", "The remaining notes are on the crystal's structure and ground state.", "The ground state's bands, in r²SCAN+rVV10, touch or overlap only slightly, and that functional can close a real gap.", "Spin–orbit coupling takes the ground state's density of states at the Fermi level from 0.07 to 0.04 per eV per atom."]}, "run_times": {"this_property": ["Our DFT code, r²SCAN+rVV10 single point with density of states (8 atoms, 192 k-points, 1,176-point k-mesh for the density of states): 22 s on 16 vCPUs (Intel Xeon)."]}}